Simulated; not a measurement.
{"formula": "Na2Ca2(CO3)3", "space_group": "Amm2", "property": "refractive index and optical absorption", "method": {"name": "r²SCAN by independent particles, moved to HSE06's gap, without excitons, local fields, phonons or spin–orbit coupling", "program": "dft", "known_error": "In our tests on 54 crystals with direct gaps over 1.2 eV, it missed the refractive index measured below the gap by 3% on average, while Abbe numbers were about a quarter too high, and absorption near the edge was often only half the measured."}, "notes": ["The onsets share the error of HSE06's gap. In our tests on 19 crystals other than halides to which it gave over 6 eV, HSE06 missed the measured gap, mostly an edge of absorption, by 0.65 eV on average, and was usually too narrow.", "The remaining notes are on the crystal's structure and ground state.", "The gap in r²SCAN is typically 20 to 30% too narrow, by our tests."], "values": {"refractive_index_at_long_wavelengths": 1.58, "electronic_permittivity": 2.5, "refractive_index_at_589_nm": 1.59, "refractive_index_at_589_nm_by_polarisation": {"along a": 1.59, "along b": 1.62, "along c": 1.57}, "birefringence_at_long_wavelengths": 0.055, "birefringence_at_589_nm": 0.058, "abbe_number": 64, "onset_of_direct_absorption_at_1_per_μm_eV": 7.42, "onset_above_band_gap_eV": 0.76, "onset_of_direct_absorption_at_10_per_μm_eV": 8.33, "direct_absorption_at_589_nm_per_μm": 0, "efficiency_of_an_ideal_solar_cell_0.5_μm_thick_by_direct_absorption_percent": 0.0}, "measured": ["Measured: refractive index 1.555 (shortite, at 589 nm, single listed index)."], "structure": {"cell": {"a": 4.945, "b": 11.005, "c": 7.072}, "sites": [["Na", "2a", 0, 0, 0], ["Na", "2b", 0.5, 0, 0.3114], ["Ca", "4d", 0, 0.2162, 0.3846], ["C", "2a", 0, 0, 0.6123], ["C", "4e", 0.5, 0.2051, 0.0576], ["O", "2a", 0, 0, 0.4273], ["O", "4d", 0, 0.1018, 0.6992], ["O", "4e", 0.5, 0.1957, 0.4636], ["O", "8f", 0.2735, 0.1547, 0.1023]], "relaxed_in": "r²SCAN", "starting_structure": "a measured one from the Crystallography Open Database"}, "ground_state": {"method": "r²SCAN", "program": "dft", "energy_above_hull_meV_per_atom": 0, "magnetic_order": "none"}, "notes_on_the_results": {"notes": ["Every transition is moved up by 1.21 eV, which makes the least direct gap 6.66 eV, as in HSE06. That is also its band gap.", "The transition across r²SCAN's least direct gap, at Γ, is forbidden or nearly so: its Kane energy 2|p|²/m is under 0.01 eV. The first transition at that point whose mean Kane energy is 1 eV or more lies 1.65 eV higher.", "Direct absorption that is under 1 per μm, but can still matter in a thick piece, begins at the least direct gap of 6.66 eV.", "Some polarisation reaches 1 per μm at 7.39 eV, and at 7.63 eV all of them do, a spread of 0.24 eV. By axis, it is first reached at 7.43 eV along a, 7.63 eV along b and 7.39 eV along c. In between, the strongest absorption falls back to 2.0 per μm, at 7.52 eV.", "Up to 14 eV, the mean ε₂, smoothed, has peaks of 4.7 at 9.2 eV and 1.7 at 11.0 eV."]}, "run_times": {"this_property": ["HSE06 single point with band energies (16 atoms, 36 k-points, bands at 4 k-points): 16 s on 16 vCPUs (AMD EPYC).", "r²SCAN single point with independent-particle optics, 2 runs (16 atoms, 90 k-points): 20 s (1 k-point for the optics, 39 empty bands) and 2.1 min (54 empty bands) on 4 vCPUs (AMD EPYC).", "Together these used 14 vCPU-minutes."]}}